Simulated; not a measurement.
{"formula": "Pd8Cu2Ga", "space_group": "C2/m", "property": "electric field gradients and quadrupole couplings", "method": {"name": "r²SCAN", "program": "our DFT code", "known_error": "In our tests on 74 crystals, 83 quadrupole couplings of various elements lay typically 10% from the measured ones, and within 25% four times in five, though small ones can be far off."}, "notes": ["The gradients are for atoms at rest. Vzz is the tensor's principal value of largest size. A coupling is the size of eQVzz/h, for the isotope's tabulated quadrupole moment Q (Stone, IAEA, INDC(NDS)-0833, 2021). A site's number counts its element's sites in the structure's order."], "caution": "Some of these results are doubtful; see the notes after them.", "values": {"sites": {"Pd1": {"Vzz_1e21_V_per_m2": 1.52, "asymmetry": 0.28, "isotope": "105Pd", "quadrupole_coupling_size_MHz": 24.3, "highest_NQR_line_MHz": 7.18}, "Pd2": {"Vzz_1e21_V_per_m2": 1.18, "asymmetry": 0.76, "isotope": "105Pd", "quadrupole_coupling_size_MHz": 18.8, "highest_NQR_line_MHz": 5.18}, "Pd3": {"Vzz_1e21_V_per_m2": -3.31, "asymmetry": 0.0, "isotope": "105Pd", "quadrupole_coupling_size_MHz": 52.9, "highest_NQR_line_MHz": 15.9}, "Pd4": {"Vzz_1e21_V_per_m2": -2.32, "asymmetry": 0.67, "isotope": "105Pd", "quadrupole_coupling_size_MHz": 37.0, "highest_NQR_line_MHz": 10.3}, "Cu": {"Vzz_1e21_V_per_m2": -0.73, "asymmetry": 0.44, "Vzz_axis": "at 47° to its shortest bond (to Pd)", "isotope": "63Cu", "quadrupole_coupling_size_MHz": 3.86, "highest_NQR_line_MHz": 1.99}, "Ga": {"Vzz_1e21_V_per_m2": 1.57, "asymmetry": 0.53, "isotope": "69Ga", "quadrupole_coupling_size_MHz": 6.48, "highest_NQR_line_MHz": 3.39}}}, "structure": {"cell": {"a": 13.682, "b": 3.916, "c": 6.098, "beta": 106.48}, "sites": [["Pd", "4i", 0.0956, 0, 0.4543], ["Pd", "4i", 0.18, 0, 0.9155], ["Pd", "4i", 0.3586, 0, 0.8066], ["Pd", "4i", 0.4543, 0, 0.2679], ["Cu", "4i", 0.274, 0, 0.363], ["Ga", "2a", 0, 0, 0]], "relaxed_in": "r²SCAN", "starting_structure": "a calculated one from the Alexandria database"}, "ground_state": {"method": "r²SCAN", "program": "our DFT code", "energy_above_hull_meV_per_atom": 25, "magnetic_order": "none"}, "notes_on_the_results": {"notes": ["By Löwdin's projections, Cu's d orbitals hold 9.77 electrons, and dxy + dx²−y² − (dxz + dyz)/2 − dz² is 0.00, with z along the axis of Vzz. These counts move charge from anions to cations, so they compare only between sites with like neighbours, and to about 0.03 electron. A positive imbalance makes Vzz more positive, but uneven p orbitals, which aren't counted, often outweigh it.", "The gradient at Pd1, Pd2, Pd3 and Pd4 is what is left of large parts that cancel. In our repeats of gradients over 0.3 × 10²¹ V/m² that passed our other checks, our DFT code's and VASP's sizes differed by over a quarter at 3 of 36 sites of Pd and 12 of 55 of Pt.", "At Pd1, Pd2, Pd3, Pd4 and Ga, a coarser mesh of k-points may change the gradient by up to a quarter, or by 0.04 × 10²¹ V/m² where it is small."]}, "run_times": {"this_property": ["Our DFT code, r²SCAN single point with electric field gradients, 2 runs (11 atoms): 16 s (600 k-points) and 26 s (1,280 k-points) on 16 vCPUs (AMD EPYC).", "Our DFT code, r²SCAN single point (11 atoms, 600 k-points): 31 s on 16 vCPUs (AMD EPYC).", "Together these used 19 vCPU-minutes."]}}